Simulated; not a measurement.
{"formula": "YMoC2", "space_group": "Pnma", "property": "dilute substitutional solute", "of": {"solute": "Se"}, "method": {"name": "r²SCAN supercell, relaxed in a fixed cell and corrected for its strain", "program": "dft", "known_error": "In pure non-magnetic metals, plain r²SCAN missed 22 measured heats of solution by 0.13 eV on average and up to 0.5, 32 changes of volume by 0.6 Å³ and up to 3.8, with transition metals' the worst, and 18 bindings with a vacancy by 0.07 eV and up to 0.2, and all three heats at saturation were 0.3 to 0.7 eV too high; no compound was checked."}, "notes": ["One atom of Se took the place of one of C or Mo or Y in a supercell of 96 atoms that repeats every 11.4 Å, and the atoms were relaxed in the fixed cell. Each of four unlike sites was calculated.", "An element's sites are numbered in the order in which the structure lists them."], "values": {"replaces": "C", "site": ["C", "4c", 0.1573, 0.25, 0.7526], "heat_of_solution_from_its_element_eV": 0.12, "chemical_potential_of_the_replaced_atom_for_that_heat_from_its_element_eV": 0.0, "heat_of_solution_at_saturation_eV": 3.33, "change_of_volume_Å3_per_solute_atom": 14.1}, "structure": {"cell": {"a": 5.704, "b": 3.394, "c": 10.758}, "sites": [["Y", "4c", 0.0873, 0.25, 0.1378], ["Mo", "4c", 0.4011, 0.25, 0.8897], ["C", "4c", 0.1573, 0.25, 0.7526], ["C", "4c", 0.221, 0.25, 0.4821]], "relaxed_in": "r²SCAN", "starting_structure": "a calculated one from the Materials Project"}, "ground_state": {"method": "r²SCAN", "program": "dft", "energy_above_hull_meV_per_atom": 29, "magnetic_order": "none"}, "notes_on_the_results": {"notes": ["Its heat of solution on C1 is 0.12 eV, counted from trigonal Se (space group P3_121). By these energies the host lies above a mixture of other phases, and so can't grow in equilibrium. The conditions that those would set stand in for its growth, and of them the one that favours the solute most is taken, with a chemical potential, counted from the element at 0 K, of 0.00 eV for C, in equilibrium with elemental C. The heat would be 0.36 eV on C2, 4.70 eV on Mo and 4.98 eV on Y, in the growth that favours each. At saturation the heat on C1 is 3.33 eV, with chemical potentials, counted from the elements at 0 K, of −3.21 eV for Se and 0.00 eV for C, in equilibrium with elemental C, solid Y₂Mo₂C₃ (structure by analogy), solid MoC from the Materials Project and solid Y₂C₂Se from our own calculations. That heat depends on how stable solid Y₂Mo₂C₃ and solid Y₂C₂Se really are, for which only a predicted structure was used. The higher the heat at saturation, the less dissolves. The host lies 29 meV per atom above its competing phases of other formulas, and is taken as level with them for the chemical potentials, which is a convention: setting them by the host and some of those phases could move a heat by many times that much.", "With the Se on C1, relaxing moves the nearest atoms: 2 Mo by 0.29 to 0.41 Å outwards. The Se ends 0.07 Å off the site, and as nearest neighbours has 2 Mo at 2.37 to 2.47 Å and 4 Y at 2.64 to 2.67 Å. By the cell's stress and the host's bulk modulus, each atom of Se would swell the crystal by 14.1 Å³, or 108% of a mean atom's volume. For the fixed cell's strain, 0.07 eV has been taken off its energy there. For a large misfit, larger cells changed the heats by up to 0.2 eV in our three tests, and may change them by more. This state has no moments, and no run started with one on the solute.", "On C2 the Se would change the volume by +14.9 Å³, and has 3 Mo at 2.43 to 2.54 Å and 3 Y at 2.61 to 2.69 Å. On Mo it would change the volume by +8.0 Å³, and has 5 C at 1.85 to 2.62 Å. On Y it would change the volume by +2.6 Å³, ends 0.76 Å off the site, and has 2 C at 1.98 Å.", "No site between the atoms was calculated. Each cell was relaxed again after the Se had been pushed 0.3 Å off its place, so that no symmetry could hold it. That gained no more than 0.02 eV. A lower form may still have been missed. Zero-point motion and the entropy of vibrations are left out."]}, "run_times": {"this_property": ["Choice of a supercell: 2 s on 16 vCPUs (AMD EPYC).", "r²SCAN single point, 11 runs: from 8 s (16 atoms, 750 k-points) to 5.6 min (96 atoms, 5×5×5 k-mesh) on 16 vCPUs, summing to 32 min.", "r²SCAN relaxation in a fixed cell, 12 runs (96 atoms, 3×3×3 k-mesh): from 46 s (5 steps) to 6.2 min (8 steps) on 16 vCPUs, summing to 29 min.", "Together these used 16 vCPU-hours.", "Its runs, timed or not, include those on the perfect crystal, but not any shared ones behind its elements' energies and its competing phases."]}}